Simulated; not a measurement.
{"formula": "HfSb", "space_group": "Cmcm", "property": "Mössbauer parameters", "of": {"nucleus": "121Sb"}, "method": {"name": "r²SCAN", "program": "dft", "known_error": "In our tests its isomer shifts missed 16 measured ones by 0.5 mm/s on average, and its quadrupole couplings missed 83 measured ones of various elements, three of them Sb's, by 10% in the median."}, "notes": ["The parameters are for atoms at rest. Velocities are for the γ ray of 37.13 keV. The coupling is eQVzz, for the ground level's tabulated quadrupole moment Q of −543 mb (Stone, IAEA, INDC(NDS)-0833, 2021). A site's number counts its element's sites in the structure's order.", "The isomer shift is against InSb, from the density at the nucleus by a straight line that is fitted to the measured shifts of 16 sites. In our tests that line put InSb itself at +0.47 mm/s, and not at zero. How well it ranks similar crystals hasn't been tested.", "Spin–orbit coupling is left out, which can move the gradients at and beside Hf and Sb. In our tests it moved some heavy elements' by next to nothing, and Bi's in Bi₂Se₃ by over half."], "values": {"sites": {"Sb1": {"isomer_shift_mm_per_s": 1.88, "quadrupole_coupling_mm_per_s": 1.03, "Vzz_1e21_V_per_m2": -2.36, "asymmetry": 0.5, "Vzz_axis": "along a"}, "Sb2": {"isomer_shift_mm_per_s": 0.87, "quadrupole_coupling_mm_per_s": 6.0, "Vzz_1e21_V_per_m2": -13.7, "asymmetry": 0.54, "Vzz_axis": "at 20° to its shortest bond (to Hf)"}}, "mean_isomer_shift_mm_per_s": 1.2}, "structure": {"cell": {"a": 3.79, "b": 10.405, "c": 13.959}, "sites": [["Hf", "4c", 0, 0.1162, 0.25], ["Hf", "8f", 0, 0.4289, 0.108], ["Sb", "4c", 0, 0.8281, 0.25], ["Sb", "8f", 0, 0.1419, 0.0491]], "relaxed_in": "r²SCAN", "starting_structure": "a calculated one from the Materials Project"}, "ground_state": {"method": "r²SCAN", "program": "dft", "energy_above_hull_meV_per_atom": 0, "magnetic_order": "none"}, "notes_on_the_results": {"notes": ["By Löwdin's projections, Sb1's valence shell holds 1.47 s and 3.71 p electrons, of which the p orbital along the axis of Vzz holds 1.23 electrons, and the two across it 1.24 each on average; Sb2's valence shell holds 1.54 s and 3.55 p electrons, of which the p orbital along the axis of Vzz holds 1.26 electrons, and the two across it 1.14 each on average. These counts move charge from anions to cations, so they compare only between sites with like neighbours, and to about 0.03 electron. In our tests an imbalance of under 0.2 electron followed the gradient poorly. In a few test crystals an s electron was worth about −19 mm/s of shift, and a p electron +1."]}, "run_times": {"this_property": ["r²SCAN single point with electric field gradients, 2 runs (12 atoms): 21 s (450 k-points) and 31 s (648 k-points) on 16 vCPUs (AMD EPYC).", "r²SCAN single point (12 atoms, 450 k-points): 30 s on 16 vCPUs (AMD EPYC).", "Together these used 22 vCPU-minutes."]}}